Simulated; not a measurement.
{"material": "amorphous Al₆₅Ge₂₂P₈Si₅ oxide", "family": "silicate glasses and oxynitrides", "design": {"base": "Al", "second": "Si", "second_percent": 5, "third": "P", "third_percent": 8, "fourth": "Ge", "fourth_percent": 22, "nitrogen": 0}, "nominal_atomic_percent": {"Al": 23.94, "Ge": 8.1, "O": 63.17, "P": 2.95, "Si": 1.84}, "method": "One cell of this glass, which learned potentials quenched from the melt and DFT then relaxed. One cell's values scatter about the glass's. Springs kept the hot anions from pairing. So fast a quench leaves more disorder than a real glass has, and the composition may really crystallise or unmix. VASP then calculated the cells in r²SCAN+rVV10 at one k-point, without spin. A cell counts as relaxed if no force is over 0.15 eV/Å. A learned potential proposes how the ions follow a strain or a field, and directions in which it slides are pinned. That can leave one cell's modulus a fifth too high. The moduli are Voigt's averages, an upper bound. Neighbours are counted within 1.32 times the cation's usual distance to its three nearest anions, and their means are over the cations. The mean bond length averages each kind of bond's median. The formation energy is from the elements' crystals and molecules, whose runs had their own cutoff and k-meshes, with no correction. The electrons' responses are plain r²SCAN's. The spectrum is of independent electrons on a finer mesh, with the empty bands raised by HSE06's shift. Tauc's line is fitted where α is 30,000 to 100,000 per cm, and no gap is given where it ends well below the cells' lowest transitions. The index is at 633 nm, from ε∞ in a finite field, with that spectrum's dispersion.", "check_against_measurements": {"summary": "Against measurements on dense films and bulk glasses of oxides and oxynitrides, this method's mean error, and its root-mean-square error in a change, were: density 1% low and 5% (45 cases); Young's modulus 18% low and 21% (29 cases); index 1% high and 3% (34 cases); dielectric constant κ 3% low and 37% (76 cases); Tauc gap 13% low and 23% (31 cases, and 1 with no value). Over amorphous materials of all sorts, they were 1% high and 2% for 50 bond lengths, and 1% high and 13% for 53 coordination numbers. No formation energy or thermal conductivity was compared.", "properties": {"density": {"bar": "met", "least_change_taken_as_resolved": "12%"}, "Young's modulus": {"bar": "missed, with an error in a change of 21% (23% among films), against a bar of 11% and 64% for predicting no change", "least_change_taken_as_resolved": "26%"}, "refractive index": {"bar": "missed, with an error in a change of 4.1% among films, against a bar of 3.5% and 19% for predicting no change", "least_change_taken_as_resolved": "7%"}, "dielectric constant κ": {"bar": "missed, with an error in a change of 37% (45% among films), against a bar of 15% and 90% for predicting no change", "least_change_taken_as_resolved": "45%"}, "Tauc gap": {"bar": "missed, with an error in a change of 23%, against a bar of 9% and 39% for predicting no change", "least_change_taken_as_resolved": "26%"}, "mean bond length": {"bar": "missed, with an error in a change of 2.7% among films, against a bar of 2% and 22% for predicting no change", "least_change_taken_as_resolved": "4%"}, "mean coordination number": {"bar": "missed, with an error in a change of 13% (15% among films), against a bar of 10% and 69% for predicting no change", "least_change_taken_as_resolved": "17%"}}}, "atoms_in_the_cell": {"Al": 25, "Ge": 8, "O": 65, "P": 3, "Si": 2}, "density_g_per_cm3": 3.443, "youngs_modulus_gpa": 128.93, "mean_coordination": 4.711, "mean_bond_length_angstrom": 1.799, "formation_energy_ev_per_atom": -2.782, "static_dielectric_constant": 8.056, "refractive_index": 1.674, "tauc_gap_ev": 5.214, "bulk_modulus_gpa": 92.235, "shear_modulus_gpa": 50.879, "electronic_dielectric_constant": 2.758, "hse06_gap_between_levels_at_gamma_ev": 5.255, "failures": [], "structure_from_the_learned_potential": {"cubic_cell_side_angstrom": 10.589, "positions_angstrom": {"Al": [[7.026, 1.219, 8.189], [9.327, 9.513, 6.979], [0.746, 10.209, 10.521], [5.713, 9.353, 10.065], [2.61, 6.001, 9.501], [8.711, 0.325, 0.491], [4.053, 4.351, 4.804], [5.136, 4.073, 9.632], [6.867, 8.912, 4.533], [6.352, 8.916, 7.495], [0.283, 4.687, 8.467], [7.658, 3.893, 7.762], [3.004, 7.156, 3.734], [9.568, 1.711, 8.303], [6.724, 4.582, 1.913], [8.138, 6.582, 3.489], [5.501, 7.568, 1.95], [5.677, 6.921, 9.12], [4.394, 1.391, 8.295], [1.421, 10.324, 3.999], [8.781, 8.141, 9.591], [1.146, 1.934, 1.533], [3.595, 1.609, 3.096], [3.07, 8.595, 8.442], [5.244, 1.355, 5.243]], "Ge": [[1.488, 10.469, 7.105], [0.612, 7.35, 7.627], [7.646, 2.017, 3.503], [9.976, 3.831, 3.288], [3.498, 4.504, 1.659], [6.156, 0.011, 1.966], [2.093, 2.6, 9.054], [3.91, 9.193, 5.241]], "O": [[7.118, 7.086, 4.899], [7.719, 5.08, 6.535], [2.013, 4.366, 8.82], [6.616, 6.28, 2.463], [8.279, 2.325, 7.286], [7.795, 0.912, 2.107], [1.63, 6.419, 4.613], [4.072, 0.24, 4.511], [0.53, 8.803, 6.528], [4.404, 5.624, 9.123], [2.924, 2.905, 1.977], [5.026, 1.246, 2.136], [4.326, 9.699, 0.599], [1.713, 9.324, 1.098], [6.676, 3.383, 3.136], [7.008, 9.982, 0.556], [2.947, 7.734, 10.074], [9.243, 2.412, 4.02], [1.308, 0.558, 5.514], [4.349, 7.539, 4.801], [2.405, 7.117, 7.732], [10.373, 0.785, 1.022], [5.66, 7.564, 0.245], [5.626, 0.36, 9.06], [0.445, 5.585, 6.721], [5.473, 1.592, 6.93], [10.476, 9.603, 3.483], [10.308, 0.293, 7.629], [7.952, 4.352, 0.632], [0.561, 6.332, 9.15], [8.68, 9.289, 5.241], [0.274, 3.425, 1.899], [6.165, 7.077, 7.264], [8.786, 5.053, 3.031], [2.581, 4.469, 5.832], [2.425, 8.887, 4.135], [2.503, 5.387, 0.618], [2.617, 1.359, 7.822], [9.782, 7.189, 4.273], [3.661, 7.635, 2.086], [6.787, 0.895, 4.51], [5.354, 5.074, 5.606], [9.041, 4.605, 8.957], [5.884, 9.096, 2.966], [9.425, 7.931, 7.947], [7.687, 10.184, 7.42], [1.695, 1.558, 10.415], [7.11, 8.412, 9.118], [4.28, 2.659, 4.444], [3.944, 2.748, 9.365], [5.186, 4.357, 0.913], [8.24, 8.477, 3.058], [3.177, 9.586, 6.857], [0.417, 4.208, 4.682], [6.417, 3.169, 8.785], [8.825, 6.633, 10.553], [9.636, 9.454, 10.333], [1.929, 0.952, 2.855], [6.889, 5.577, 9.366], [3.665, 5.287, 3.282], [8.401, 1.244, 9.563], [5.755, 9.386, 5.846], [0.273, 2.865, 8.418], [4.838, 8.592, 8.584], [1.657, 9.708, 8.868]], "P": [[9.473, 8.645, 4.017], [8.21, 5.328, 10.099], [1.31, 5.194, 5.427]], "Si": [[6.517, 6.047, 6.066], [3.121, 8.63, 0.838]]}}, "structure_relaxed_by_dft": {"cubic_cell_side_angstrom": 10.564, "positions_angstrom": {"Al": [[7.01, 1.217, 8.165], [9.314, 9.495, 6.96], [0.747, 10.203, 10.5], [5.707, 9.317, 10.025], [2.607, 5.997, 9.468], [8.683, 0.323, 0.491], [4.056, 4.34, 4.8], [5.148, 4.075, 9.622], [6.867, 8.99, 4.502], [6.335, 8.892, 7.467], [0.283, 4.68, 8.455], [7.644, 3.889, 7.73], [2.983, 7.125, 3.729], [9.546, 1.713, 8.285], [6.736, 4.558, 1.944], [8.116, 6.593, 3.485], [5.481, 7.533, 1.953], [5.666, 6.9, 9.094], [4.398, 1.406, 8.276], [1.425, 10.302, 3.987], [8.76, 8.12, 9.567], [1.137, 1.938, 1.535], [3.573, 1.615, 3.094], [3.057, 8.583, 8.421], [5.233, 1.321, 5.222]], "Ge": [[1.495, 10.467, 7.087], [0.607, 7.329, 7.606], [7.626, 1.96, 3.478], [9.934, 3.812, 3.296], [3.498, 4.498, 1.65], [6.068, 10.553, 1.899], [2.099, 2.604, 9.045], [3.898, 9.154, 5.224]], "O": [[7.099, 7.113, 4.884], [7.732, 5.102, 6.528], [2.016, 4.369, 8.789], [6.606, 6.263, 2.465], [8.265, 2.322, 7.256], [7.742, 0.899, 2.063], [1.602, 6.384, 4.587], [4.053, 0.228, 4.479], [0.531, 8.785, 6.511], [4.393, 5.61, 9.097], [2.901, 2.908, 1.974], [4.999, 1.271, 2.122], [4.353, 9.682, 0.638], [1.72, 9.325, 1.107], [6.658, 3.344, 3.154], [6.999, 9.931, 0.532], [2.945, 7.731, 10.056], [9.222, 2.363, 4.008], [1.31, 0.573, 5.494], [4.323, 7.488, 4.806], [2.403, 7.094, 7.722], [10.336, 0.795, 1.025], [5.631, 7.534, 0.244], [5.612, 0.362, 9.046], [0.44, 5.569, 6.705], [5.477, 1.577, 6.904], [10.455, 9.606, 3.461], [10.289, 0.299, 7.613], [7.95, 4.33, 0.645], [0.564, 6.323, 9.144], [8.68, 9.294, 5.229], [0.264, 3.429, 1.902], [6.14, 7.059, 7.249], [8.732, 5.034, 3.056], [2.582, 4.462, 5.821], [2.407, 8.852, 4.123], [2.503, 5.384, 0.608], [2.623, 1.366, 7.802], [9.761, 7.195, 4.23], [3.645, 7.607, 2.085], [6.774, 0.804, 4.485], [5.375, 5.046, 5.586], [9.018, 4.593, 8.943], [5.852, 9.066, 2.944], [9.395, 7.906, 7.922], [7.668, 10.153, 7.4], [1.693, 1.546, 10.398], [7.089, 8.373, 9.09], [4.271, 2.643, 4.446], [3.945, 2.751, 9.36], [5.198, 4.344, 0.922], [8.212, 8.505, 3.051], [3.164, 9.56, 6.84], [0.409, 4.167, 4.696], [6.404, 3.153, 8.752], [8.792, 6.616, 10.53], [9.621, 9.43, 10.306], [1.921, 0.954, 2.845], [6.859, 5.539, 9.362], [3.661, 5.271, 3.282], [8.378, 1.239, 9.534], [5.726, 9.366, 5.83], [0.277, 2.861, 8.425], [4.82, 8.578, 8.563], [1.658, 9.695, 8.86]], "P": [[9.455, 8.654, 3.994], [8.188, 5.306, 10.087], [1.302, 5.167, 5.414]], "Si": [[6.517, 6.055, 6.037], [3.118, 8.615, 0.851]]}}, "run_times": ["melt and quench on the learned potential PET-MAD-S 1.6 (with VASP's single points, to correct its pressure), 6 runs (98 to 103 atoms): 6,752 to 8,103 s each on 4 vCPUs (AMD EPYC).", "r²SCAN+rVV10 relaxation in VASP, 6 runs (98 to 103 atoms): 412 to 1,171 s each on 16 vCPUs (AMD EPYC, Intel Xeon).", "r²SCAN response to a field in VASP, 4 runs (98 to 103 atoms): 1,209 to 1,532 s each on 16 vCPUs (AMD EPYC, Intel Xeon).", "r²SCAN+rVV10 force constants in VASP, 4 runs (98 to 103 atoms): 884 to 2,025 s each on 16 vCPUs (AMD EPYC, Intel Xeon).", "r²SCAN+rVV10 elastic constants in VASP, 6 runs (98 to 103 atoms): 1,394 to 1,839 s each on 16 vCPUs (AMD EPYC, Intel Xeon).", "HSE06 levels in VASP, 4 runs (98 to 103 atoms): 186 to 255 s each on 16 vCPUs (AMD EPYC).", "r²SCAN optical spectrum in VASP, 4 runs (98 to 103 atoms): 450 to 914 s each on 16 vCPUs (AMD EPYC, Intel Xeon)."]}